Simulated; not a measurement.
{"formula": "Tl2InBr3", "space_group": "R-3c", "property": "band gap", "method": {"name": "HSE06, without phonons or spin–orbit coupling, but for the values that name the coupling", "program": "dft", "known_error": "In our tests on 150 semiconductors to which it gave 1 to 4 eV, HSE06 missed the measured gap by 0.3 eV on average, and was up to about 1 eV too narrow in ionic ones."}, "notes": ["The change that spin–orbit coupling makes to the gap is from HSE06 made self-consistent with it.", "In our tests on five halides of Tl or Pb, HSE06's gap with the coupling was 0.4 to 1.0 eV narrower than the measured one.", "Coordinates of k are in the reciprocal axes of the conventional cell."], "structure": {"cell": {"a": 7.712, "c": 24.691}, "sites": [["Tl", "12c", 0, 0, 0.1675], ["In", "6b", 0, 0, 0], ["Br", "18e", 0.3383, 0, 0.25]], "relaxed_in": "r²SCAN+rVV10", "starting_structure": "a calculated one from the Alexandria database"}, "values": {"band_gap_eV": 1.81, "gap_type": "indirect, but nearly direct", "valence_top_at": "Γ", "conduction_bottom_at": "zone-boundary point k = (0, 0.5, 1)", "least_direct_gap_eV": 1.84, "least_direct_gap_at": "Γ", "band_gap_with_spin_orbit_eV": 1.67, "gap_type_with_spin_orbit": "direct, or nearly so", "least_direct_gap_with_spin_orbit_eV": 1.67}, "ground_state": {"method": "r²SCAN+rVV10", "program": "dft", "energy_above_hull_meV_per_atom": 56, "band_gap_eV": 1.44, "band_gap_with_spin_orbit_eV": 1.3, "magnetic_order": "none"}, "run_times": {"this_property": ["HSE06 single point with band energies (12 atoms, 50 k-points, bands at 1 k-point): 35 s on 16 vCPUs (Intel Xeon).", "HSE06 single point (12 atoms, 16 k-points): 13 s on 16 vCPUs (Intel Xeon).", "HSE06+SOC single point (12 atoms, 16 k-points): 69 s on 16 vCPUs (Intel Xeon).", "Together these used 31 vCPU-minutes."]}}